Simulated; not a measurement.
{"formula": "VCu3Zn2", "space_group": "P4/mmm", "property": "plasma frequency and Fermi velocity", "method": {"name": "r²SCAN", "program": "The DFT code and BoltzTraP2 26.3.1", "known_error": "In our tests on 28 metals, its plasma frequencies missed the measured ones by 13% in the median and were mostly too high, most of all in the magnets Fe and FeSn, at 1.7 and 2.6 times the measured."}, "notes": ["BoltzTraP2 interpolated the bands from 860 irreducible k-points. The sums over the Fermi surface are at 300 K, without spin–orbit coupling. The plasma frequency is Drude's, unscreened. All electrons are taken to have one mean free path λ, which isn't calculated. Correlations that make electrons heavier are left out.", "These are the figures of the magnetic order that is given, and can change much with that order."], "caution": "The crystal's structure or ground state is in some doubt; see the notes after the results.", "structure": {"cell": {"a": 2.608, "c": 11.072}, "sites": [["V", "1a", 0, 0, 0], ["Cu", "1d", 0.5, 0.5, 0.5], ["Cu", "2h", 0.5, 0.5, 0.1731], ["Zn", "2g", 0, 0, 0.3355]], "relaxed_in": "r²SCAN", "starting_structure": "a calculated one from the Alexandria database"}, "values": {"plasma_frequency_eV": 5.46, "rms_fermi_velocity_1e5_m_per_s": 5.64, "resistivity_times_mean_free_path_1e-16_ohm_m2": 10.9, "lowest_plasma_frequency_eV": 3.61, "highest_plasma_frequency_eV": 6.17, "resistivity_times_mean_free_path_along_best_axis_1e-16_ohm_m2": 9.07, "resistivity_times_mean_free_path_along_worst_axis_1e-16_ohm_m2": 18.7}, "ground_state": {"method": "r²SCAN", "program": "dft", "energy_above_hull_meV_per_atom": 43, "magnetic_order": "antiferromagnetic"}, "notes_on_the_results": {"notes": ["The plasma frequency is 6.17 eV in the ab plane and 3.61 along c, with a root mean square of 5.46. On their own k-mesh, these sums have 0.45 states per eV and atom at the Fermi level.", "The resistivity times λ is 9.07 × 10⁻¹⁶ Ω m² in the ab plane and 18.7 along c, with a harmonic mean of 10.9.", "The remaining notes are on the crystal's structure and ground state.", "Only some starts reach its moments, and DFT often gives such a metal moments that the real one lacks, so this one's may not be real."]}, "run_times": {"this_property": ["r²SCAN single point with band energies, 8 runs (12 atoms, 588 k-points, spin-polarised): from 17 s (bands at 60 k-points) to 48 s (bands at 320 k-points) on 16 vCPUs (AMD EPYC), summing to 4.6 min.", "BoltzTraP2, band interpolation and Boltzmann transport, 4 runs (12 atoms, 14 bands): from 19 s (140 irreducible k-points) to 24 s (860 irreducible k-points) on 4 vCPUs (AMD EPYC), summing to 85 s.", "Together these used 80 vCPU-minutes."]}}